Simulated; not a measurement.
{"subject": "4H-SiC with As on 1.56% of the C sites (7.6×10²⁰ cm⁻³)", "series": ["Dopants on 1.56% of the C sites of 4H-SiC (7.6×10²⁰ cm⁻³)", "As on C in 4H-SiC"], "host": {"name": "4H-SiC", "space_group": "P6_3mc", "conventional_vectors_ang": {"a": [1.539, -2.665, 0.0], "b": [-3.078, 0.0, 0.0], "c": [0.0, 0.0, -10.077]}, "about": "Its lattice was relaxed beforehand in our DFT code, with r²SCAN.", "conduction_edge_at": "M", "valence_edge_at": "Γ"}, "cell": {"about": "One neutral dopant in a periodic cell with the undoped lattice, so the dopants form an ordered array, all of them substitutional, with no pairs, clusters or compensating defects. It doesn't show whether so much can be dissolved, or how much of it would be active in a real sample. In particular, one neutral dopant can't form a negative DX centre by taking another's electron.", "formula": "Si64C63As", "nearest_dopants_apart_ang": 10.1, "vectors_ang": [[0.0, 0.0, 10.077], [12.311, 0.0, 0.0], [-6.156, 10.662, 0.0]]}, "structure": {"method": "r²SCAN in VASP 6.6.1 (our patched build), on a k-mesh of 3×3×3, through Γ, with our own optimiser. PBEsol first relaxed 12 starts with no symmetry in a cell of 72 atoms: the dopant on each of the 2 distinct sites, and on the best one or two, with its neighbours moved out or in, with a bond broken in either of two ways, and shaken. r²SCAN then relaxed the lowest few there, each with the symmetry that it nearly had, and the best once more with no symmetry and a bond stretched. The lowest, and up to three others that might be lower at this concentration, were then relaxed in this cell. A form with less symmetry is taken only if it's lower by about 0.03 eV. In r²SCAN, a dopant whose valence differs from the replaced atom's began with a moment, and unless one is given lost it, or was lower without it. A hybrid's own relaxation, which wasn't run, might trap a carrier that this leaves free.", "site": "C 2b, beside 4 Si (hexagonal)", "point_group": "3m", "keeps_the_site's_symmetry": true, "dopant's_move_ang": 0.0, "bonds_ang": ["Si 2.195", "Si 2.195", "Si 2.195", "Si 2.205"], "the_replaced_atom's_bonds_ang": ["Si 1.883", "Si 1.883", "Si 1.883", "Si 1.895"], "atoms_near_the_dopant_ang": ["As 0.000 0.000 0.000", "Si 1.793 1.035 0.729", "Si -1.793 1.035 0.729", "Si 0.000 -2.071 0.729", "Si 0.000 0.000 -2.205", "C -1.569 2.717 -0.006", "C 1.569 -2.717 -0.006", "C 3.138 0.000 -0.006", "C 1.569 2.717 -0.006", "C -3.138 0.000 -0.006", "C -1.569 -2.717 -0.006", "C 1.572 0.908 2.565", "C -1.572 0.908 2.565", "C 0.000 -1.815 2.565", "C 1.571 0.907 -2.589", "C -1.571 0.907 -2.589", "C 0.000 -1.814 -2.589", "Si 1.550 -0.895 3.143", "Si 0.000 1.790 3.143", "Si -1.550 -0.895 3.143", "Si 0.000 3.565 0.626", "Si 3.088 -1.783 0.626", "Si -3.088 -1.783 0.626", "Si -1.547 2.673 -1.907", "Si 1.541 -2.676 -1.907", "Si 3.088 0.003 -1.907", "Si 1.547 2.673 -1.907", "Si -3.088 0.003 -1.907", "Si -1.541 -2.676 -1.907"], "other_forms": [{"energy_over_it_eV": 0.02, "site": "C 2a, beside 4 Si (quasi-cubic)", "point_group": "3m", "keeps_the_site's_symmetry": true, "dopant's_move_ang": 0.02, "bonds_ang": ["Si 2.199", "Si 2.199", "Si 2.199", "Si 2.200"]}], "notes": ["Another site or form lies close, and the other methods might prefer it."]}, "lattice_strain": {"method": "r²SCAN in VASP 6.6.1 (our patched build): the doped cell's stress, less the undoped cell's and corrected for the plane waves' cutoff and the forces left on its atoms, over the host's stiffness. This is the strain that would free the cell, to first order, averaged over the dopant's orientations. It includes the free carriers' own effect. The bands below are at the undoped lattice, and the gap's further change is the undoped host's under this strain, in r²SCAN.", "known_error": "Against measured lattices, for 17 dopants in Si, Ge, diamond, GaAs, GaSb and two oxides, the median error in the strain over the dopants' density was 0.25 Å³, or 9%, with every sign right, which passed our check. In those oxides, Nb's in SrTiO₃ was 1% too large, and Sn's in In₂O₃ 37% too small. It has no layered host.", "mean_linear_strain_percent": 0.392, "by_axis_percent": {"across c": 0.387, "along c": 0.402}, "linear_strain_over_the_dopants'_density_ang3": 5.18, "gap's_further_change_eV": -0.006}, "bands": {"method": "Each method is a self-consistent run in VASP 6.6.1 (our patched build) on the structure above, with a Gaussian smearing of 0.08 eV and no spin–orbit coupling. Our own script unfolds its orbitals by projecting them on the host's Bloch states. A doped cell's band edge is where most of the weight of the host's edge state has gone, so the dopant's own states may lie in the gap beyond it. Where the dopant splits degenerate states, an edge or valley is the mean of those that fold onto one k-point of the cell. Changes are from the same cell with no dopant, and an edge's own shift is against the mean potential at the cores of the host's atoms beyond the dopant's neighbours. A share on an atom is that of the weight within all the atoms' spheres. Carriers count as free where over half of their orbital (or 35%, if that gives a whole number of them) lies on the host's few states nearest the edge, or nearly all on its nearest dozen, and the edge itself holds some. Two filled orbitals that share one such state evenly count as one. The plane waves reach 430 eV, with the PAW files As_GW, C_GW and Si_GW. The undoped host's Fermi surface for that many carriers comes from fine k-meshes of its primitive cell, in the same method, at 0 K, and gives the rigid bands' values. The unfolded band's shift and slope at 2 pairs of k-points then give the values with the dopant, and those with the same carriers in a uniform background in its place. Those points lie away from the array's Bragg planes, on HSE06's surface for the nearest of 0.5, 1, 2 or 3 carriers in the cell. An ordered array also slows an orbital just by mixing in the host's states that it folds nearby, as a random alloy wouldn't. So the slope is divided by that which the same mixture of up to 14 of the nearest would have in the rigid bands. The Fermi level and the edges keep the array's repulsion between those states, except among nearly level ones, whose mean is taken. The optical mass is ne²/ε₀ωp², with ωp unscreened, so a measured plasma edge lies lower by about √ε∞. It has no enhancement by phonons. None of these functionals has the carriers' dynamical screening, which narrows a real doped crystal's gap, and only the hybrid has part of their exchange. The array folds host states near the conduction edge onto each other, and the dopant's self-consistent potential mixes them. The scattering potential is the root-mean-square matrix element between those that first become nearly level, about 0.00 eV from the edge and 1.18 Å⁻¹ apart, times the cell's volume. Where a second band is nearly level at the same wavevector, the mean includes the element with it too, which may be zero by symmetry. In the Born approximation the rate of scattering between them goes as its square. It isn't a mobility, and says nothing of scattering between other states. It's left out where the dopant mixes them strongly with further levels.", "known_error": "The masses missed our check against measured plasma energies: for 10 pairs of host and dopant, HSE06's median error was 32%, and the meta-GGAs' 19 to 34%. In HSE06, Mo in In₂O₃ got no mass, and counts as a miss. P in Ge was within 1%, Sn in In₂O₃ about 10% too light, C in GaAs 45% too heavy, and Nb in SrTiO₃ 65% too light. Two labs' masses for Al in ZnO themselves differ by a factor of 1.8. The rise of the absorption edge, or of the Fermi level over the valence edge, missed our check: for 10 donors in oxides and GaN, HSE06's was always above the measured one, by a median of 0.24 eV, or 82%, and the meta-GGAs' by 0.23 to 0.29 eV. It had the right order in 39 of the 41 pairs of one lab's samples that differ by over 0.05 eV. The gap's narrowing by carriers missed our check: for Si in β-Ga₂O₃ and Zn in GaAs, HSE06 gave only about 12% of that inferred from measurements, and the meta-GGAs about 5%. In our tests on F in ZnO and Al in Si, a cutoff of 620 eV with finer grids moved the meta-GGAs' change of gap, Fermi level and mass by at most 1%. For Al in 54 atoms of Si, a finer k-mesh moved HSE06's by 3%, 1% and under 1%. The array's shape matters. For 147 dopants in two shapes of cell, scaled to one concentration, r²SCAN's change of gap differed by a median of 0.012 eV (28% of it), and for one in ten by over 0.04 eV, or more than its own size. Between two shapes of cell, for 120 donors and acceptors in r²SCAN, the dopant's effect on the Fermi level differed by a median of 0.006 eV (2% of its depth), and for one in ten by over 0.04 eV (9%). Its effect on the mass differed by under 4% of the mass for nine in ten.", "HSE06, a screened hybrid": {"k_mesh": "2×2×2, shifted off Γ", "spin": "It was run without spin.", "outcome": "Each dopant gives 1 free electron to the host's conduction band, or 7.6×10²⁰ cm⁻³.", "undoped_gap_eV": 3.136, "gap_change_eV": -0.129, "conduction_edge": {"shift_eV": -0.094, "weight_kept_percent": 92, "on_the_dopant_percent": 1.4, "split_between": [{"shift_eV": -0.312, "weight_percent": 25}, {"shift_eV": -0.014, "weight_percent": 74}]}, "valence_edge": {"shift_eV": 0.035, "weight_kept_percent": 93, "on_the_dopant_percent": 4.7}, "free_electrons": {"with_the_dopant": {"fermi_level_above_the_conduction_edge_eV": 0.303, "fermi_level_above_the_valence_edge_eV": 3.31, "optical_mass_in_electron_masses": 0.408, "unscreened_plasma_energy_eV": 1.6}, "undoped_in_a_uniform_background": {"gap_change_eV": -0.026, "fermi_level_above_the_conduction_edge_eV": 0.291, "optical_mass_in_electron_masses": 0.407, "unscreened_plasma_energy_eV": 1.6}, "undoped_with_rigid_bands": {"fermi_level_above_the_conduction_edge_eV": 0.288, "optical_mass_in_electron_masses": 0.411, "optical_mass_by_axis": {"across c": 0.364, "along c": 0.557}, "unscreened_plasma_energy_eV": 1.59, "states_at_the_fermi_level_per_eV_cm3": 5.6e+21}}, "band_at_the_fermi_surface": {"slope_over_the_undoped_band's": 1.01, "at_each_pair_of_k_points": [1.02, 1.0], "with_only_the_seven_nearest_put_down_to_the_array": 1.01, "with_the_array's_own_slowing": 1.01, "weight_kept_percent": 97, "on_the_dopant_percent": 1.8, "mostly_in_its_shell": "s", "on_the_replaced_atom_when_undoped_percent": 0.3}, "scattering_potential_for_electrons_eV_ang3": 130.0, "notes": ["The dopant's effect on the Fermi level's depth is uncertain, as another method's note shows."]}, "r²SCAN, a meta-GGA": {"k_mesh": "4×4×4, shifted off Γ", "spin": "It was run without spin.", "outcome": "Each dopant gives 1 free electron to the host's conduction band, or 7.6×10²⁰ cm⁻³.", "undoped_gap_eV": 2.605, "gap_change_eV": -0.107, "conduction_edge": {"shift_eV": -0.076, "weight_kept_percent": 93, "on_the_dopant_percent": 1.4, "split_between": [{"shift_eV": -0.257, "weight_percent": 27}, {"shift_eV": -0.003, "weight_percent": 72}]}, "valence_edge": {"shift_eV": 0.031, "weight_kept_percent": 93, "on_the_dopant_percent": 4.5}, "free_electrons": {"with_the_dopant": {"fermi_level_above_the_conduction_edge_eV": 0.302, "fermi_level_above_the_valence_edge_eV": 2.8, "optical_mass_in_electron_masses": 0.42, "unscreened_plasma_energy_eV": 1.58}, "undoped_in_a_uniform_background": {"gap_change_eV": -0.006, "fermi_level_above_the_conduction_edge_eV": 0.29, "optical_mass_in_electron_masses": 0.419, "unscreened_plasma_energy_eV": 1.58}, "undoped_with_rigid_bands": {"fermi_level_above_the_conduction_edge_eV": 0.29, "optical_mass_in_electron_masses": 0.419, "optical_mass_by_axis": {"across c": 0.374, "along c": 0.554}, "unscreened_plasma_energy_eV": 1.58, "states_at_the_fermi_level_per_eV_cm3": 5.7e+21}, "rigid_bands'_change_with_spin_orbit_coupling": {"fermi_level's_depth_eV": 0.0, "optical_mass_percent": 0}}, "band_at_the_fermi_surface": {"slope_over_the_undoped_band's": 1.0, "at_each_pair_of_k_points": [1.01, 0.99], "with_only_the_seven_nearest_put_down_to_the_array": 1.0, "with_the_array's_own_slowing": 1.0, "weight_kept_percent": 97, "on_the_dopant_percent": 1.9, "mostly_in_its_shell": "p", "on_the_replaced_atom_when_undoped_percent": 0.3}, "scattering_potential_for_electrons_eV_ang3": 110.0, "notes": ["The dopant's effect on the Fermi level's depth is uncertain, as another method's note shows."]}, "TASK, a meta-GGA made for band gaps": {"k_mesh": "4×4×4, shifted off Γ", "spin": "It was run without spin.", "outcome": "Each dopant gives 1 free electron to the host's conduction band, or 7.6×10²⁰ cm⁻³.", "undoped_gap_eV": 2.955, "gap_change_eV": -0.131, "conduction_edge": {"shift_eV": -0.095, "weight_kept_percent": 94, "on_the_dopant_percent": 1.4, "split_between": [{"shift_eV": -0.307, "weight_percent": 28}, {"shift_eV": -0.003, "weight_percent": 71}]}, "valence_edge": {"shift_eV": 0.036, "weight_kept_percent": 93, "on_the_dopant_percent": 4.7}, "free_electrons": {"with_the_dopant": {"fermi_level_above_the_conduction_edge_eV": 0.35, "fermi_level_above_the_valence_edge_eV": 3.174, "optical_mass_in_electron_masses": 0.399, "unscreened_plasma_energy_eV": 1.62}, "undoped_in_a_uniform_background": {"gap_change_eV": -0.02, "fermi_level_above_the_conduction_edge_eV": 0.337, "optical_mass_in_electron_masses": 0.406, "unscreened_plasma_energy_eV": 1.6}, "undoped_with_rigid_bands": {"fermi_level_above_the_conduction_edge_eV": 0.336, "optical_mass_in_electron_masses": 0.406, "optical_mass_by_axis": {"across c": 0.372, "along c": 0.494}, "unscreened_plasma_energy_eV": 1.6, "states_at_the_fermi_level_per_eV_cm3": 5.2e+21}}, "band_at_the_fermi_surface": {"slope_over_the_undoped_band's": 1.02, "at_each_pair_of_k_points": [1.02, 1.01], "with_only_the_seven_nearest_put_down_to_the_array": 1.02, "with_the_array's_own_slowing": 1.02, "weight_kept_percent": 97, "on_the_dopant_percent": 1.8, "mostly_in_its_shell": "p", "on_the_replaced_atom_when_undoped_percent": 0.3}, "scattering_potential_for_electrons_eV_ang3": 130.0, "notes": ["The dopant's effect on the Fermi level's depth is uncertain, as another method's note shows."]}, "LAK, a meta-GGA made for gaps and bonding": {"k_mesh": "4×4×4, shifted off Γ", "spin": "It was run without spin.", "outcome": "Each dopant gives 1 free electron to the host's conduction band, or 7.6×10²⁰ cm⁻³.", "undoped_gap_eV": 3.008, "gap_change_eV": -0.136, "conduction_edge": {"shift_eV": -0.099, "weight_kept_percent": 91, "on_the_dopant_percent": 1.5, "split_between": [{"shift_eV": -0.332, "weight_percent": 25}, {"shift_eV": -0.013, "weight_percent": 73}]}, "valence_edge": {"shift_eV": 0.037, "weight_kept_percent": 93, "on_the_dopant_percent": 4.6}, "free_electrons": {"with_the_dopant": {"fermi_level_above_the_conduction_edge_eV": 0.297, "fermi_level_above_the_valence_edge_eV": 3.169, "optical_mass_in_electron_masses": 0.433, "unscreened_plasma_energy_eV": 1.55}, "undoped_in_a_uniform_background": {"gap_change_eV": -0.019, "fermi_level_above_the_conduction_edge_eV": 0.285, "optical_mass_in_electron_masses": 0.43, "unscreened_plasma_energy_eV": 1.56}, "undoped_with_rigid_bands": {"fermi_level_above_the_conduction_edge_eV": 0.284, "optical_mass_in_electron_masses": 0.432, "optical_mass_by_axis": {"across c": 0.387, "along c": 0.563}, "unscreened_plasma_energy_eV": 1.55, "states_at_the_fermi_level_per_eV_cm3": 5.8e+21}}, "band_at_the_fermi_surface": {"slope_over_the_undoped_band's": 1.0, "at_each_pair_of_k_points": [1.0, 0.99], "with_only_the_seven_nearest_put_down_to_the_array": 1.0, "with_the_array's_own_slowing": 1.0, "weight_kept_percent": 97, "on_the_dopant_percent": 1.9, "mostly_in_its_shell": "s", "on_the_replaced_atom_when_undoped_percent": 0.3}, "scattering_potential_for_electrons_eV_ang3": 130.0, "notes": ["The dopant's effect on the Fermi level's depth is uncertain. Against the uniform background it's +0.01 eV by the sampled k-points, but -0.03 eV by the two cells' own k-meshes, of a depth of 0.30 eV."]}, "agreement": "The methods agree on the number of free carriers. At the undoped lattice the gap narrows in HSE06, r²SCAN, TASK and LAK. Against the rigid bands', the optical mass changes by no more than 8% in HSE06, r²SCAN, TASK and LAK."}, "run_times": ["PBEsol relaxation of a doped cell in VASP, 12 runs (72 atoms): 152 to 406 s each on 8 vCPUs (AMD EPYC, Intel Xeon).", "r²SCAN relaxation of a doped cell in VASP, 5 runs (72 to 128 atoms): 578 to 2,092 s each on 32 vCPUs (AMD EPYC).", "r²SCAN bands of the doped cell in VASP (128 atoms): 486 s on 32 vCPUs (AMD EPYC).", "r²SCAN stress of the doped cell in VASP (128 atoms): 1,440 s on 32 vCPUs (AMD EPYC).", "r²SCAN stress of the undoped cell in VASP (128 atoms): 677 s on 32 vCPUs (AMD EPYC).", "r²SCAN bands of the undoped cell in VASP (128 atoms): 882 s on 32 vCPUs (AMD EPYC).", "r²SCAN bands of the undoped cell with carriers in a uniform background in VASP (128 atoms): 900 s on 32 vCPUs (AMD EPYC).", "TASK bands of the doped cell in VASP (128 atoms): 933 s on 32 vCPUs (Intel Xeon).", "TASK bands of the undoped cell in VASP (128 atoms): 765 s on 32 vCPUs (AMD EPYC).", "TASK bands of the undoped cell with carriers in a uniform background in VASP (128 atoms): 817 s on 32 vCPUs (AMD EPYC).", "LAK bands of the doped cell in VASP (128 atoms): 1,153 s on 32 vCPUs (AMD EPYC).", "LAK bands of the undoped cell in VASP (128 atoms): 744 s on 32 vCPUs (Intel Xeon).", "LAK bands of the undoped cell with carriers in a uniform background in VASP (128 atoms): 855 s on 32 vCPUs (AMD EPYC).", "HSE06 bands of the doped cell in VASP (128 atoms): 6,277 s on 32 vCPUs (AMD EPYC).", "HSE06 bands of the undoped cell in VASP (128 atoms): 5,577 s on 32 vCPUs (AMD EPYC).", "HSE06 bands of the undoped cell with carriers in a uniform background in VASP (128 atoms): 6,717 s on 32 vCPUs (AMD EPYC)."]}